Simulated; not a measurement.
{"film": "amorphous Ta₃N₅", "guest": "Mn", "method": "Plane-wave PAW DFT in our DFT code, at Γ, in fixed periodic cells with one added atom of the guest. Many starts were proposed by a learned potential, and r²SCAN found every structure here, with a cutoff of 330 eV, coarse grids and a held total spin. Energies are single points at those structures, with a free spin and the program's search for lower electronic states, in r²SCAN, r²SCAN+rVV10 and PBEsol at 570 eV, and in HSE06 and DD-PBE0 at 510 eV. (The cutoffs are smooth, and the program's warnings quote their upper ends, 10% higher.) Another method may prefer another site, spin or path than r²SCAN's. DD-PBE0 is PBE0 with 1/ε∞ of exact exchange, here 0.11. A full shell with a wide gap was tested for a magnetic state only in r²SCAN. There is no spin–orbit coupling, and no thermal or zero-point term. A cell's highest filled and lowest empty Kohn–Sham levels are given where they lie at the guest, shifted for its images, which can put them outside the gap.", "cells": "The film is modelled by 5 periodic cells, with no surface, which were chosen from 8 for a low energy and a wide gap. They were quenched from the melt, with springs to keep hot anions from pairing: 3 by the learned potential NEP89, under 1 GPa, at a median of about 40 K/ps and 2 by the learned potential PET-MAD-S 1.6 at a median of about 300 K/ps. The learned potential PET-MAD-S 1.6 then annealed each briefly and kept whichever of 230 or more local disturbances lowered it, and r²SCAN+rVV10 relaxed it to zero stress. This record uses 2 of them.", "check_against_measurements": "We found no measured energy of solution or charge level to check these against. Ten ions' bonds in silica, two silicate glasses and As₂Se₃ were a mean of 3.7% from those in X-ray absorption, and mostly too long, which missed our mark of 3%. The measured ions have compensating charges nearby, which these lack, and six are in a glass of another composition.", "known_errors": "Cells scatter by a median 0.14 eV, and in 10 trials another seed's first search moved the stablest energy by a mean of 0.15 eV (each about 6% of a typical one), and at worst by 0.65 eV. In cells four times as large, 9 energies at charge +1 moved by a mean of 0.02 eV (about 1%), 16 at +2 by 0.10 eV (2%), and 10 at higher charges by 0.25 eV (5%), and at worst by 0.53 eV. About a tenth of charged sites have a potential that is centred away from the guest, and can be further off. VASP's r²SCAN, at the same structures, differed from 21 energies of solution by a mean of 0.04 eV (1.5%). A search twice as hard found a site over 0.1 eV lower for 16 of 81 charges, and ended that much higher for 3. Real films have rarer and deeper sites, and other defects, than a few small cells do, and their density may differ.", "film_alone": {"atoms_in_a_cell": {"N": 70, "Ta": 42}, "density_g_per_cm3": 10.28, "r²SCAN_permittivity_at_Γ_as_a_median_of_three_cells": {"static": 42.15, "optical": 8.98}, "gap_at_Γ_eV": {"r²SCAN": 1.71, "r²SCAN+rVV10": 1.7, "PBEsol": 1.41, "HSE06": 2.33, "DD-PBE0": 2.14}}, "definitions": "An energy of solution is that of moving one atom from its own crystal (Mn started in its antiferromagnetic tetragonal (γ) form, which in r²SCAN and r²SCAN+rVV10 slides to bcc, relaxed in each semilocal method on a dense mesh), or from the vacuum, to the lowest site found in a cell. Any electrons go to or from the middle of that method's gap. A real contact sets another Fermi level, and each eV higher adds the charge × 1 eV, so a negative energy needn't mean that the metal dissolves. A charge is the whole cell's, and needn't be the guest's oxidation state. Its images are corrected by Kumagai and Oba's scheme. Charges from 0 to +4 were tried. A learned potential relaxed over 100 starts in a cell, in its voids and its bonds, and at each charge r²SCAN relaxed the lowest few and some others. In cell 1 r²SCAN also started from low sites found there for Mg. The guest replaces no atom, so a slow reaction with the film could end lower. A charge has values only if r²SCAN leaves no loose electron, hole or spin in the film in at least half of the cells, though the film's own bonds may take up or give a pair of electrons. A level under 0 or over the gap lies in a band. Two of the film's atoms count as bonded up to 0.33 Å over their covalent radii's sum, unless both are Si, Ge, B or P and they share two or more N, O or C neighbours. A bond is listed as broken or made only if their distance also changes by over 0.5 Å, and a metal's contacts with metals, Si or Ge aren't listed.", "stablest_charge_at_mid-gap": {"r²SCAN": "+2", "r²SCAN+rVV10": "+2", "PBEsol": "+3", "HSE06": "+2", "DD-PBE0": "+2"}, "its_mean_energy_of_solution_eV": {"from_its_crystal": {"r²SCAN": -2.56, "r²SCAN+rVV10": -2.75, "PBEsol": -1.87}, "from_the_free_atom": {"r²SCAN": -5.78, "r²SCAN+rVV10": -6.2, "PBEsol": -6.42, "HSE06": -5.55, "DD-PBE0": -5.49}}, "references'_moments_μB": {"the_free_atom": 5.0, "an_atom_of_its_crystal": {"r²SCAN": 3.7, "r²SCAN+rVV10": 3.7, "PBEsol": 0.9}}, "mean_charge_levels_over_the_valence_edge_eV": {"r²SCAN": {"+4/+3": 0.52, "+3/+2": 0.62}, "r²SCAN+rVV10": {"+4/+3": 0.52, "+3/+2": 0.61}, "PBEsol": {"+4/+3": 0.59, "+3/+2": 0.74}, "HSE06": {"+4/+2": 0.88}, "DD-PBE0": {"+4/+2": 0.9}}, "methods_agree_on": {"the_stablest_charge": false, "the_sign_from_its_crystal": true, "the_sign_from_the_free_atom": true}, "by_charge": {"+2": {"mean_from_its_crystal_eV": {"r²SCAN": -2.56, "r²SCAN+rVV10": -2.75, "PBEsol": -1.84}, "mean_from_the_free_atom_eV": {"r²SCAN": -5.78, "r²SCAN+rVV10": -6.2, "PBEsol": -6.39, "HSE06": -5.55, "DD-PBE0": -5.49}, "r²SCAN_lowest_sites": {"cell 1": {"from_its_crystal_eV": -2.4, "the_same_in_VASP_6.6.1_eV": -2.42, "charge_correction_in_that_eV": 0.28, "film's_bonds_changed": "none", "neighbours_Å": "N 2.12, N 2.17, N 2.17, N 2.36", "guest's_Bader_charge_e": 1.42, "cell's_moment_μB": 5.0, "guest's_Hirshfeld_moment_μB": 4.45, "highest_filled_level": {"over_the_film's_valence_edge_eV": 0.15, "share_on_the_guest": 0.29}, "atoms_within_3.6_Å_of_the_guest_xyz": "N 1.91 0.46 -0.81; N -0.16 -1.22 1.78; N -1.34 1.57 -0.66; N -2.09 -0.99 -0.46; Ta -2.83 0.68 0.30; N -2.18 0.84 2.11; N 1.46 2.67 1.10; N -0.78 -3.14 -0.37; Ta 0.53 -3.00 1.27; Ta 3.06 -1.20 -0.81; N 1.97 -2.77 -0.48; Ta -0.88 2.92 -1.86"}, "cell 2": {"from_its_crystal_eV": -2.72, "charge_correction_in_that_eV": 0.2, "film's_bonds_changed": {"broken": {"Ta–N": 18}, "made": {"Ta–N": 22}}, "neighbours_Å": "N 1.95, N 2.05, N 2.09, N 2.11", "guest's_Bader_charge_e": 1.4, "cell's_moment_μB": 5.0, "guest's_Hirshfeld_moment_μB": 4.18, "highest_filled_level": {"over_the_film's_valence_edge_eV": 0.57, "share_on_the_guest": 0.35}, "atoms_within_3.6_Å_of_the_guest_xyz": "N -0.81 -1.25 -1.25; N 0.64 1.67 1.02; N 1.97 -0.63 -0.32; N 0.42 -0.75 1.93; N -2.03 -1.61 1.04; Ta 0.59 -2.49 -1.73; Ta 1.93 -1.92 1.48; Ta -2.79 -1.02 -0.95; Ta 2.70 1.28 0.90; N -2.68 1.00 -1.39; Ta 0.32 1.11 3.01; Ta -0.24 3.25 0.32; N 1.07 -3.21 0.11; Ta -1.12 -1.97 2.68; N -0.38 3.12 -1.63"}}}, "+3": {"mean_from_its_crystal_eV": {"r²SCAN": -2.32, "r²SCAN+rVV10": -2.51, "PBEsol": -1.87}, "mean_from_the_free_atom_eV": {"r²SCAN": -5.54, "r²SCAN+rVV10": -5.97, "PBEsol": -6.42, "HSE06": -5.09, "DD-PBE0": -5.29}, "r²SCAN_lowest_sites": {"cell 1": {"from_its_crystal_eV": -1.98, "the_same_in_VASP_6.6.1_eV": -1.99, "charge_correction_in_that_eV": 0.51, "film's_bonds_changed": "none", "neighbours_Å": "N 2.02, N 2.03, N 2.05, N 2.18", "guest's_Bader_charge_e": 1.55, "cell's_moment_μB": 4.0, "guest's_Hirshfeld_moment_μB": 3.82, "lowest_empty_level": {"over_the_film's_valence_edge_eV": 0.75, "share_on_the_guest": 0.34}, "atoms_within_3.6_Å_of_the_guest_xyz": "N -1.07 1.60 -0.58; N -1.83 -0.83 -0.33; N 0.06 -1.04 1.76; N 2.00 0.56 -0.69; Ta -2.69 0.85 0.42; N -0.57 -3.01 -0.31; N -2.01 1.00 2.20; Ta 0.77 -2.86 1.32; Ta -1.87 -1.85 -2.19; N 2.17 -2.64 -0.39; Ta 3.22 -1.05 -0.71; N 0.01 -2.06 -2.80; N 1.64 2.82 1.20; Ta -0.68 3.01 -1.77"}, "cell 2": {"from_its_crystal_eV": -2.66, "charge_correction_in_that_eV": 0.39, "film's_bonds_changed": {"broken": {"Ta–N": 19}, "made": {"Ta–N": 23}}, "neighbours_Å": "N 1.85, N 1.97, N 2.00, N 2.04", "guest's_Bader_charge_e": 1.54, "cell's_moment_μB": 4.0, "guest's_Hirshfeld_moment_μB": 3.58, "highest_filled_level": {"over_the_film's_valence_edge_eV": 0.21, "share_on_the_guest": 0.32}, "atoms_within_3.6_Å_of_the_guest_xyz": "N -0.79 -1.26 -1.10; N 0.28 -0.74 1.80; N 0.60 1.64 0.97; N 1.93 -0.59 -0.33; N -2.14 -1.64 1.06; Ta 1.90 -1.93 1.48; Ta 2.68 1.28 0.88; Ta 0.55 -2.53 -1.74; N -2.70 0.95 -1.36; Ta -2.86 -1.05 -0.91; Ta 0.25 1.09 2.98; Ta -0.28 3.26 0.34; N 1.04 -3.22 0.13; N -0.42 3.09 -1.60; Ta -1.20 -1.99 2.68"}}}, "+4": {"mean_from_its_crystal_eV": {"r²SCAN": -1.99, "r²SCAN+rVV10": -2.18, "PBEsol": -1.75}, "mean_from_the_free_atom_eV": {"r²SCAN": -5.21, "r²SCAN+rVV10": -5.64, "PBEsol": -6.3, "HSE06": -4.98, "DD-PBE0": -5.14}, "r²SCAN_lowest_sites": {"cell 1": {"from_its_crystal_eV": -1.58, "the_same_in_VASP_6.6.1_eV": -1.6, "charge_correction_in_that_eV": 0.61, "film's_bonds_changed": {"broken": {"Ta–N": 1}, "made": {"Ta–N": 2, "N–N": 1}}, "neighbours_Å": "N 2.09, N 2.19, N 2.20, N 2.31", "guest's_Bader_charge_e": 1.44, "cell's_moment_μB": 5.0, "guest's_Hirshfeld_moment_μB": 4.47, "atoms_within_3.6_Å_of_the_guest_xyz": "N 1.61 -0.02 -1.34; N -0.49 -1.70 1.30; N -1.61 0.98 -1.13; N 1.11 1.93 0.60; N -2.52 0.29 1.67; Ta -3.10 0.11 -0.20; N -2.60 -1.58 -1.01; Ta 2.53 1.83 -0.97; N 2.22 0.04 2.59; Ta 2.68 -1.75 -1.29; Ta -1.48 -1.09 2.93; Ta 0.16 -3.48 0.77; Ta -1.33 2.33 -2.40"}, "cell 2": {"from_its_crystal_eV": -2.4, "charge_correction_in_that_eV": 0.69, "film's_bonds_changed": {"broken": {"Ta–N": 18}, "made": {"Ta–N": 22}}, "neighbours_Å": "N 1.77, N 1.89, N 2.05, N 2.07, N 2.24", "guest's_Bader_charge_e": 1.63, "cell's_moment_μB": 3.0, "guest's_Hirshfeld_moment_μB": 2.98, "lowest_empty_level": {"over_the_film's_valence_edge_eV": 0.61, "share_on_the_guest": 0.3}, "atoms_within_3.6_Å_of_the_guest_xyz": "N -0.65 -0.81 -1.44; N 0.61 -0.46 1.73; N 1.95 -0.30 -0.55; N 0.60 1.85 0.72; N -1.81 -1.06 0.81; Ta 2.13 -1.68 1.25; Ta 0.71 -2.20 -2.01; N 1.12 -2.88 -0.13; Ta -0.99 -1.62 2.47; Ta -2.79 -0.56 -1.28; Ta 0.40 1.47 2.76; Ta 2.75 1.60 0.64; N -2.63 1.39 -1.71; Ta -0.16 3.54 0.07"}}}}, "charges_with_no_value": {"0": "In r²SCAN an electron lies in the film, away from the guest, in most or all of the cells.", "+1": "In r²SCAN an electron lies in the film, away from the guest, in most or all of the cells."}, "doubts": ["Some of these results are doubtful; see the notes after them."], "notes_on_the_results": {"doubts": ["At charge +2 in cell 2, the charge may only just stay at the guest, as it didn't in the search's first look, which can have been at another site.", "At charge +2 in cell 2, the film ends 0.21 eV lower in r²SCAN once the guest is taken out again, and that gain isn't counted.", "At charge +2, the cells' sites rank quite differently in PBEsol than in r²SCAN, so the mean there is probably too high, and its levels unsure.", "At charge +3 in cell 2, the film ends 0.21 eV lower in r²SCAN once the guest is taken out again, and that gain isn't counted.", "At charge +3, the cells' sites rank quite differently in PBEsol than in r²SCAN, so the mean there is probably too high, and its levels unsure.", "At charge +4 in cell 1, in r²SCAN, r²SCAN+rVV10, PBEsol, HSE06 and DD-PBE0, a hole lies in the film, or in a new bond between its anions.", "At charge +4 in cell 1, the state in r²SCAN, r²SCAN+rVV10, PBEsol, HSE06 and DD-PBE0 has a moment of about 5 μB, but the structure was found with 3.", "At charge +4 in cell 2, the film ends 0.21 eV lower in r²SCAN once the guest is taken out again, and that gain isn't counted.", "At charge +4, the cells' sites rank quite differently in PBEsol and HSE06 than in r²SCAN, so the mean there is probably too high, and its levels unsure."]}, "run_times": ["relaxations with a learned potential, and not DFT, 20 runs (113 atoms): 5 to 20 s each on one shared H100.", "relaxations at each charge, in r²SCAN at the searches' cutoff, in our DFT code, 2 runs (113 atoms): 165 to 248 s each on one H100.", "relaxations at each charge, in r²SCAN at the searches' cutoff, in our DFT code, 4 runs (113 atoms): 217 to 2,374 s each on 4 vCPUs (AMD EPYC 9755).", "single points in r²SCAN, then r²SCAN+rVV10, then PBEsol, with the search for lower states, in our DFT code, 8 runs (112 to 113 atoms): 168 to 562 s each on 8 vCPUs (AMD EPYC, AMD EPYC 9755).", "single points in HSE06, then DD-PBE0, with the search for lower states, in our DFT code, 2 runs (112 atoms): 21 to 22 s each on one H200.", "relaxations of the film with the guest taken out, in r²SCAN at the searches' cutoff, in our DFT code, 2 runs (112 atoms): 292 to 317 s each on 4 vCPUs (AMD EPYC 9755).", "single points in r²SCAN, with the search for lower states, in our DFT code, 2 runs (112 atoms): 333 to 434 s each on 8 vCPUs (AMD EPYC 9755).", "single points in HSE06, then DD-PBE0, with the search for lower states, in our DFT code, 6 runs (113 atoms): 35 to 42 s each on one H100.", "the free atom in r²SCAN, in our DFT code (1 atoms): 28 s on 8 vCPUs (AMD EPYC).", "the free atom in r²SCAN+rVV10, in our DFT code (1 atoms): 37 s on 8 vCPUs (AMD EPYC).", "the free atom in PBEsol, in our DFT code (1 atoms): 21 s on 8 vCPUs (AMD EPYC).", "the free atom in HSE06, in our DFT code (1 atoms): 31 s on 8 vCPUs (AMD EPYC).", "the free atom in DD-PBE0, in our DFT code (1 atoms): 40 s on 8 vCPUs (AMD EPYC 9755).", "the guest's own crystal, relaxed in r²SCAN, in our DFT code (2 atoms): 22 s on 8 vCPUs (AMD EPYC).", "the guest's own crystal, relaxed in r²SCAN+rVV10, in our DFT code (2 atoms): 30 s on 8 vCPUs (AMD EPYC).", "the guest's own crystal, relaxed in PBEsol, in our DFT code (2 atoms): 14 s on 8 vCPUs (AMD EPYC)."]}